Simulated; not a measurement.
{"formula": "NaCd2AlF8", "space_group": "Cmmm", "property": "relaxed structure and formation energy", "method": {"name": "r²SCAN", "program": "dft", "known_error": "On oxides and halides in our tests, it missed measured formation enthalpies by 0.07 eV per atom and volumes by 1% on average. Its competing phases and elements may have used any of our builds. Put on one zero, their energies agreed within 0.13 meV per atom in nine of ten, but about one magnetic run in fifty ended in another state."}, "notes": ["A learned potential took the relaxation's first steps, and DFT finished it. No distortion of lower symmetry was looked for, except any that an order of spins or orbitals brings, so the crystal may be unstable against one.", "The hull is built from a list of measured and predicted phases of these elements, in the same method. Most of those were relaxed by a learned potential and then loosely by DFT, which in a few left the potential's cell as it was.", "A label such as F1 counts that element's sites, in the structure's order.", "The formation energy is relative to bcc Na, hcp Cd, fcc Al and F₂ molecules.", "Our list of phases has no other structure of this formula, so none was compared.", "The gap of a halide in r²SCAN is typically 25 to 35% too narrow, by our tests."], "structure": {"cell": {"a": 6.881, "b": 6.906, "c": 6.745}, "sites": [["Na", "2a", 0, 0, 0], ["Cd", "4l", 0, 0.5, 0.2556], ["Al", "2d", 0, 0, 0.5], ["F", "4i", 0, 0.307, 0], ["F", "4j", 0, 0.2687, 0.5], ["F", "8o", 0.18, 0, 0.3057]], "relaxed_in": "r²SCAN", "before_relaxation": {"source": "a calculated one from the Alexandria database", "space_group": "Cmmm", "cell": {"a": 6.994, "b": 7.024, "c": 6.853}, "sites": [["Na", "2a", 0, 0, 0], ["Cd", "4l", 0, 0.5, 0.2549], ["Al", "2d", 0, 0, 0.5], ["F", "4i", 0, 0.3075, 0], ["F", "4j", 0, 0.2693, 0.5], ["F", "8o", 0.1791, 0, 0.3067]]}}, "values": {"formation_energy_eV_per_atom": -3.013, "energy_above_hull_meV_per_atom": 42, "cohesive_energy_eV_per_atom": 4.17, "band_gap_eV": 4.98, "gap_is_direct": false, "least_direct_gap_eV": 4.99, "density_g_per_cm3": 4.42, "volume_Å3_per_atom": 13.36, "magnetic_order": "none", "dimensions_of_bonding": 3, "is_polar": false, "nearest_neighbours_Å": {"Al–F": 1.8, "Na–F": 2.12, "Cd–F": 2.18}, "neighbours": {"Na": "6 F (2 at 2.12 and 4 at 2.41 Å, the nearest two 180° apart)", "Cd": "6 F (2 at 2.18, 2 at 2.23 and 2 at 2.30 Å) [CdF₆ octahedron, angles 75 to 98°]", "Al": "6 F (4 at 1.80 and 2 at 1.86 Å) [AlF₆ octahedron, angles 87 to 93°]", "F1": "1 Na at 2.12 Å and 2 Cd at 2.18 Å", "F2": "1 Al at 1.86 Å and 2 Cd at 2.30 Å", "F3": "1 Al at 1.80 Å, 1 Cd at 2.23 Å and 1 Na at 2.41 Å"}, "shortest_distances_of_other_pairs_Å": {"Cd–Cd": 3.3, "Na–Al": 3.37, "Cd–Al": 3.82, "Na–Cd": 3.85}, "lowest_mixture_of_other_formulas": [{"formula": "NaCdAlF6", "space_group": "Pnma", "share_of_atoms": 0.75, "formation_energy_eV_per_atom": -3.243, "structure_is_from": "the Materials Project"}, {"formula": "CdF2", "space_group": "Fm-3m", "share_of_atoms": 0.25, "formation_energy_eV_per_atom": -2.495, "structure_is_from": "the Materials Project"}], "energy_above_that_mixture_meV_per_atom": 42}, "notes_on_the_results": {"notes": ["Through its 6 F, Na shares edges with 2 Al, and corners with 8 Cd. Through its 6 F, Cd shares edges with 2 Cd, and corners with 4 Na and 4 Al. Through its 6 F, Al shares edges with 2 Na, and corners with 8 Cd.", "No moments survive from a start with parallel spins.", "The band gap is indirect, from a point near k = (0, 0.33, 0) to Γ. The least direct gap lies at Γ. Here k is in the reciprocal axes of the conventional cell."]}, "run_times": {"relaxation_and_ground_state": ["The learned potential PET-MAD, first guess at the structure, which DFT may not use (12 atoms): 13 s on 4 vCPUs (AMD EPYC).", "r²SCAN single point, 2 runs (12 atoms): 11 s (72 k-points, spin-polarised) and 14 s (256 k-points) on 4 vCPUs (Intel Xeon).", "r²SCAN relaxation (12 atoms, 72 k-points, 5 steps): 13 s on 4 vCPUs (Intel Xeon).", "r²SCAN single point with band energies, 2 runs (12 atoms, 72 k-points): 6 s (bands at 11 k-points) and 11 s (bands at 92 k-points) on 4 vCPUs (AMD EPYC).", "Together these used 4.5 vCPU-minutes."]}}